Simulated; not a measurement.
{"formula": "Ca6PN2", "space_group": "C2/m", "property": "Bader charges", "method": {"name": "r²SCAN, with Bader's analysis of the density", "program": "our DFT code", "known_error": "In our tests on over 100 crystals, our DFT code's and VASP's mean charges of an element differed by 0.01 e in the median, and by about 0.3 e at most, in perchlorates, where our DFT code's match a calculation with all the electrons."}, "notes": ["Sites are numbered by element in the order of the structure's list, and are given only where an element's atoms differ by 0.05 e or more.", "A range is over the atoms of one site, which the magnetic order or its distortion makes unlike.", "A Bader charge is not an oxidation state: in a salt it's usually smaller, and in an alloy it also counts how the atoms share the space.", "Our own script averages the atoms' charges, and gives any maximum of the density on a bond between two like atoms of a non-metal or metalloid to those atoms.", "Electrons between the atoms, as in an electride, count as an atom's unless the density has a maximum there.", "The remaining notes are on the crystal's structure and ground state.", "r²SCAN can give a metal moments that are too large, or that the real one lacks, and can choose the wrong order."], "caution": "The crystal's structure or ground state is in some doubt; see the notes after the results.", "values": {"mean_charges_e": {"Ca": 1.22, "P": -2.36, "N": -2.13}, "charges_of_unlike_sites_e": {"Ca1": 1.25, "Ca2": 1.36, "Ca3": {"from": 0.92, "to": 1.2}}, "mean_basin_volumes_Å3": {"Ca": 18.5, "P": 46.0, "N": 23.6}, "electrons_outside_the_atoms_per_formula_unit": 0.72}, "structure": {"cell": {"a": 12.594, "b": 4.843, "c": 8.613, "beta": 123.22}, "sites": [["Ca", "4i", 0.0286, 0, 0.6936], ["Ca", "4i", 0.2904, 0, 0.4177], ["Ca", "4i", 0.3435, 0, 0.9016], ["P", "2a", 0, 0, 0], ["N", "4i", 0.1784, 0, 0.5862]], "relaxed_in": "r²SCAN", "starting_structure": "a calculated one from the Alexandria database"}, "ground_state": {"method": "r²SCAN", "program": "our DFT code", "energy_above_hull_meV_per_atom": 92, "magnetic_order": "ferromagnetic"}, "notes_on_the_results": {"notes": ["The density has maxima away from the nuclei, whose 0.72 electrons per formula unit belong to no atom.", "The basins leave out 7% of the cell, where the density is under 0.001 electrons per bohr³ or belongs to no atom.", "The remaining notes are on the crystal's structure and ground state.", "A distortion to a lower symmetry shifts atoms by up to 0.02 Å, which is averaged out in the structure that is given.", "The ground state's bands, in r²SCAN, touch or overlap only slightly, and that functional can close a real gap."]}, "run_times": {"this_property": ["Our DFT code, r²SCAN single point with Bader charges (9 atoms, 400 k-points, spin-polarised): 93 s on 16 vCPUs (Intel Xeon)."]}}